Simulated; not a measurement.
{"formula": "BaCa2YAu4", "space_group": "R-3m", "property": "Mössbauer parameters", "of": {"nucleus": "197Au"}, "method": {"name": "r²SCAN", "program": "dft", "known_error": "Those of linear gold(I) were 11 to 38% too small, and those of square-planar gold(III) up to 1.9 mm/s off, most of all where the measured one is near zero."}, "notes": ["Spin–orbit coupling is left out, which can move the gradients at and beside Au. In our tests it moved some heavy elements' by next to nothing, and Bi's in Bi₂Se₃ by over half.", "The line was fitted to shifts from −1.47 to +2.45 mm/s, so one outside that range may be further off."], "structure": {"cell": {"a": 5.101, "c": 27.813}, "sites": [["Ba", "3a", 0, 0, 0], ["Ca", "6c", 0, 0, 0.2422], ["Y", "3b", 0, 0, 0.5], ["Au", "6c", 0, 0, 0.1329], ["Au", "6c", 0, 0, 0.3944]], "relaxed_in": "r²SCAN", "starting_structure": "a calculated one from the Alexandria database"}, "values": {"sites": {"Au1": {"isomer_shift_mm_per_s": null, "quadrupole_splitting_mm_per_s": 1.08, "Vzz_1e21_V_per_m2": 10.2, "asymmetry": 0, "Vzz_axis": "along c (towards a neighbouring Ca)"}, "Au2": {"isomer_shift_mm_per_s": null, "quadrupole_splitting_mm_per_s": -0.02, "Vzz_1e21_V_per_m2": -0.18, "asymmetry": 0, "Vzz_axis": "along c (towards a neighbouring Y)"}}}, "ground_state": {"method": "r²SCAN", "program": "dft", "energy_above_hull_meV_per_atom": 56, "magnetic_order": "none"}, "notes_on_the_results": {"notes": ["The parameters are for atoms at rest. Velocities are for the γ ray of 77.3 keV. The splitting has the sign of eQVzz, for the ground level's tabulated quadrupole moment Q of +547 mb (Stone, IAEA, INDC(NDS)-0833, 2021). A site's number counts its element's sites in the structure's order.", "At Au1 the isomer shift comes out as +5.90 mm/s.", "At Au2 the isomer shift comes out as +7.49 mm/s.", "By Löwdin's projections in the DFT code, Au1's d orbitals hold 9.66 electrons, and dxy + dx²−y² − (dxz + dyz)/2 − dz² is −0.02, with z along the axis of Vzz; Au2's d orbitals hold 9.69 electrons, and dxy + dx²−y² − (dxz + dyz)/2 − dz² is +0.01, with z along the axis of Vzz. These counts move charge from anions to cations, so they compare only between sites with like neighbours, and to about 0.03 electron. A positive imbalance makes Vzz more positive, but uneven p orbitals, which aren't counted, often outweigh it.", "The isomer shift is against a source in Pt, from the density at the nucleus by a straight line that is fitted to the measured shifts of 12 sites. It misses those by nearly a fifth of their range, so the shift isn't given as a value."]}, "run_times": {"this_property": ["r²SCAN single point with electric field gradients (8 atoms, 2,048 k-points): 69 s on 4 vCPUs (Intel Xeon).", "r²SCAN single point with electric field gradients on a coarser k-mesh as a check (8 atoms, 1,323 k-points): 49 s on 4 vCPUs (Intel Xeon).", "r²SCAN single point (8 atoms, 500 k-points): 31 s on 4 vCPUs (AMD EPYC).", "Together these used 9.9 vCPU-minutes."]}}